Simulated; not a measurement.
{"formula": "As2S3", "space_group": "P2_1/c", "property": "an insulator's quasiparticle gap, as photoemission measures it", "method": {"name": "a repeat of G₀W₀, starting from the crystal as relaxed in r²SCAN+rVV10", "program": "VASP 6.6.1", "settings": {"start": "r²SCAN"}, "as_run": ["G₀W₀ was repeated only on a coarser k-mesh and with the smaller bases, with no estimate of the repeat's own error. The corrections for finer meshes and for the largest basis are our DFT code's in both results, and are unchecked."], "by_quantity": ["band gap, least direct gap: G₀W₀ from r²SCAN"], "the_first_calculation_in_general": "One step of many-body perturbation theory corrects a starting functional's band edges for screened exchange and correlation. Excitons, phonons and spin–orbit coupling, which usually lower absorption edges, are left out. Started from r²SCAN it averaged 0.1 eV above 24 simple solids' measured gaps, and started from HSE06 0.3, scattering by 0.2. From r²SCAN, shallow filled d levels left gaps too narrow, by 1.4 eV in CuCl and 0.5 in ZnO, probably partly because our basis is incomplete. Our DFT code calculates the quasiparticle levels. Our own scripts extrapolate them in plane waves and k-points, interpolate the corrections onto the crystal's denser bands, and for heavy atoms may estimate spin–orbit coupling from its effect in r²SCAN."}, "caution": "Some of these results are doubtful; see the notes after them.", "values": {"band_gap_by_G₀W₀_from_r²SCAN_in_eV": 3.04, "least_direct_gap_by_G₀W₀_from_r²SCAN_in_eV": 3.26, "excess_of_the_least_direct_gap_over_the_band_gap_by_G₀W₀_from_r²SCAN_in_eV": 0.23}, "structure": {"cell": {"a": 4.28, "b": 9.634, "c": 12.196, "beta": 110.06}, "sites": [["As", "4e", 0.0988, 0.3074, 0.2342], ["As", "4e", 0.3759, 0.179, 0.0129], ["S", "4e", 0.0572, 0.706, 0.1224], ["S", "4e", 0.1669, 0.1027, 0.1516], ["S", "4e", 0.3868, 0.6222, 0.9006]], "relaxed_in": "r²SCAN+rVV10", "starting_structure": "a measured one from the Crystallography Open Database"}, "notes_on_the_results": {"notes": ["VASP repeated G₀W₀ from r²SCAN on the ground state's structure, with its own PAW files, on 2 k-points. A band edge lies off that mesh, so the two codes are taken to differ there as they do on it. VASP also repeated the runs that extrapolate the basis, up to a cutoff of 165 eV in the screening, on a coarse mesh. The corrections for finer meshes and higher cutoffs are our DFT code's.", "Band gap by G₀W₀: 3.04 eV with VASP's runs in place of those of our DFT code, against 2.99 from our DFT code alone. The least direct gap is 3.26 eV, against 3.22.", "G₀W₀ was repeated only on a coarser k-mesh and with the smaller bases, with no estimate of the repeat's own error. The corrections for finer meshes and for the largest basis are our DFT code's in both results, and are unchecked."]}, "run_times": {"this_calculation": ["VASP, G₀W₀@r²SCAN quasiparticle energies with their ground state, 2 runs (20 atoms, 2 k-points): 20 min (1,200 bands, 100 eV screening cutoff) and 37 min (1,280 bands, 105 eV screening cutoff) on 16 vCPUs.", "VASP, G₀W₀@r²SCAN quasiparticle energies with their ground state (20 atoms, 2 k-points, 2,400 bands, 165 eV screening cutoff): 30 min on 60 vCPUs (AMD EPYC).", "Together these used 46 vCPU-hours."]}}